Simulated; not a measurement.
{"formula": "Pd14InSb", "space_group": "P4/mmm", "property": "relaxed structure and formation energy", "method": {"name": "r²SCAN", "program": "dft", "known_error": "On alloys and other crystals with few anions or none in our tests, it missed measured formation enthalpies by 0.05 eV per atom and volumes by 1.5% on average. Its competing phases and elements may have used any of our builds. Put on one zero, their energies agreed within 0.13 meV per atom in nine of ten, but about one magnetic run in fifty ended in another state."}, "notes": ["A learned potential took the relaxation's first steps, and DFT finished it. No distortion of lower symmetry was looked for, except any that an order of spins or orbitals brings, so the crystal may be unstable against one.", "The values with spin–orbit coupling rest on a further run, with no atom moved. All the others leave it out.", "The hull is built from a list of measured and predicted phases of these elements, in the same method. Most of those were relaxed by a learned potential and then loosely by DFT, which in a few left the potential's cell as it was.", "In our tests the cohesive energies of 22 transition metals missed by 0.4 eV per atom on average, and a compound carries its elements' errors in proportion.", "The states at the Fermi level are averaged over about 0.1 eV.", "A label such as Pd1 counts that element's sites, in the structure's order.", "The formation energy is relative to fcc Pd (ferromagnetic in r²SCAN, unlike the real metal; the moments lower that metal by about 10 meV per Pd atom), tetragonal In and rhombohedral Sb.", "Our list of phases has no other structure of this formula, so none was compared."], "values": {"formation_energy_eV_per_atom": -0.236, "energy_above_hull_meV_per_atom": 13, "cohesive_energy_eV_per_atom": 4.13, "band_gap_eV": 0.0, "states_at_fermi_level_per_eV_per_atom": 0.88, "unenhanced_sommerfeld_coefficient_mJ_per_K2_per_mol_of_atoms": 2.08, "density_g_per_cm3": 11.59, "volume_Å3_per_atom": 15.47, "magnetic_order": "none", "formation_energy_with_spin_orbit_eV_per_atom": -0.235, "band_gap_with_spin_orbit_eV": 0.0, "states_at_fermi_level_with_spin_orbit_per_eV_per_atom": 0.88, "dimensions_of_bonding": 3, "is_polar": false, "nearest_neighbours_Å": {"Pd–Pd": 2.77, "Pd–Sb": 2.77, "Pd–In": 2.78}, "neighbours": {"Pd1, Pd2 and Pd4": "12 Pd at 2.77 to 2.84 Å [cuboctahedron]", "Pd3": "8 Pd at 2.78 Å, 2 In at 2.84 Å and 2 Sb at 2.84 Å [cuboctahedron]", "Pd5": "10 Pd at 2.77 to 2.86 Å, 1 Sb at 2.77 Å and 1 In at 2.78 Å [cuboctahedron]", "In": "12 Pd (8 at 2.78 and 4 at 2.84 Å) [cuboctahedron]", "Sb": "12 Pd (8 at 2.77 and 4 at 2.84 Å) [cuboctahedron]"}, "lowest_mixture_of_other_formulas": [{"formula": "Pd8In", "space_group": "I4/mmm", "share_of_atoms": 0.492, "formation_energy_eV_per_atom": -0.231, "structure_is_from": "Alexandria"}, {"formula": "Pd13Sb2", "space_group": "P-1", "share_of_atoms": 0.469, "formation_energy_eV_per_atom": -0.256, "structure_is_by_analogy": true}, {"formula": "Pd4In", "space_group": "I4/m", "share_of_atoms": 0.039, "formation_energy_eV_per_atom": -0.414, "structure_is_from": "our own calculations"}], "energy_above_that_mixture_meV_per_atom": 13}, "structure": {"cell": {"a": 5.687, "c": 7.65}, "sites": [["Pd", "1a", 0, 0, 0], ["Pd", "1c", 0.5, 0.5, 0], ["Pd", "2e", 0, 0.5, 0.5], ["Pd", "2f", 0, 0.5, 0], ["Pd", "8r", 0.2511, 0.2511, 0.2493], ["In", "1b", 0, 0, 0.5], ["Sb", "1d", 0.5, 0.5, 0.5]], "relaxed_in": "r²SCAN", "before_relaxation": {"source": "a calculated one from the Alexandria database", "space_group": "P4/mmm", "cell": {"a": 5.753, "c": 7.702}, "sites": [["Pd", "1a", 0, 0, 0], ["Pd", "1c", 0.5, 0.5, 0], ["Pd", "2e", 0, 0.5, 0.5], ["Pd", "2f", 0, 0.5, 0], ["Pd", "8r", 0.2513, 0.2513, 0.2494], ["In", "1b", 0, 0, 0.5], ["Sb", "1d", 0.5, 0.5, 0.5]]}}, "notes_on_the_results": {"notes": ["The relaxed crystal is itself among the listed phases, one from Alexandria.", "No lower state came from starting with parallel or opposed spins."]}, "run_times": {"relaxation_and_ground_state": ["The learned potential PET-MAD, first guess at the structure, which DFT may not use (16 atoms): 13 s on 4 vCPUs (AMD EPYC).", "r²SCAN single point, 13 runs (16 atoms): from 12 s (150 k-points, light settings) to 36 s (150 k-points, spin-polarised, light settings) on 4 vCPUs, summing to 5.5 min.", "r²SCAN single point, 8 runs: from 15 s (16 atoms, 150 k-points, spin-polarised, light settings) to 42 s (32 atoms, 75 k-points, spin-polarised, light settings) on 16 vCPUs, summing to 3.1 min.", "r²SCAN relaxation, 2 runs (16 atoms): 10 s (150 k-points, 4 steps) and 40 s (864 k-points, 5 steps) on 16 vCPUs (AMD EPYC).", "r²SCAN single point with band energies (16 atoms, 245 k-points, bands at 90 k-points): 18 s on 16 vCPUs (AMD EPYC).", "r²SCAN single point with density of states (16 atoms, 72 k-points, 576-point k-mesh for the density of states): 10 s on 16 vCPUs (AMD EPYC).", "r²SCAN+SOC single point with density of states (16 atoms, 72 k-points, 576-point k-mesh for the density of states): 31 s on 16 vCPUs (AMD EPYC).", "Together these used 1.7 vCPU-hours."]}}